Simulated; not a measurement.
{"formula": "ZrCu2Zn", "space_group": "Fm-3m", "property": "dilute substitutional solute", "of": {"solute": "Sn"}, "method": {"name": "r²SCAN supercell, relaxed in a fixed cell and corrected for its strain", "program": "dft", "known_error": "In pure non-magnetic metals, plain r²SCAN missed 22 measured heats of solution by 0.13 eV on average and up to 0.5, 32 changes of volume by 0.6 Å³ and up to 3.8, with transition metals' the worst, and 18 bindings with a vacancy by 0.07 eV and up to 0.2, and all three heats at saturation were 0.3 to 0.7 eV too high; no compound was checked."}, "notes": ["One atom of Sn took the place of one of Zn or Cu or Zr in a supercell of 64 atoms that repeats every 10.7 Å, and the atoms were relaxed in the fixed cell. Each of three unlike sites was calculated."], "structure": {"cell": {"a": 6.16}, "sites": [["Zr", "4a", 0, 0, 0], ["Cu", "8c", 0.25, 0.25, 0.25], ["Zn", "4b", 0.5, 0.5, 0.5]], "relaxed_in": "r²SCAN", "starting_structure": "a measured one from the Crystallography Open Database"}, "values": {"replaces": "Zn", "heat_of_solution_from_its_element_eV": -0.67, "chemical_potential_of_the_replaced_atom_for_that_heat_from_its_element_eV": -0.35, "heat_of_solution_at_saturation_eV": 0.18, "change_of_volume_Å3_per_solute_atom": 6.9}, "ground_state": {"method": "r²SCAN", "program": "dft", "energy_above_hull_meV_per_atom": 0, "magnetic_order": "none"}, "notes_on_the_results": {"notes": ["Its heat of solution on Zn is −0.67 eV, counted from grey Sn (space group Fd-3m), so dissolving it gives off heat. That is for the growth of the host that favours the solute most, with a chemical potential, counted from the element at 0 K, of −0.35 eV for Zn, in equilibrium with solid Zr₁₄Cu₅₁ from the Materials Project and solid Zr₃Cu₂Zn₄ from our own calculations. The heat would be 0.41 eV on Cu and 1.64 eV on Zr, in the growth that favours each. So those differences needn't be site preferences. The Sn prefers the site of Zn to that of Cu by 1.08 eV where the host is grown poorest in Zn or Cu, and the site of Zn to that of Cu by 1.03 eV where it is poorest in Zr. At saturation the heat on Zn is 0.18 eV, with chemical potentials, counted from the elements at 0 K, of −0.73 eV for Sn and −0.24 eV for Zn, in equilibrium with solid Zr₁₄Cu₅₁ from the Materials Project, solid Zr₆Cu₇Zn₁₆ from the Materials Project and solid Zr₅ZnSn₃ from the Materials Project. The higher the heat at saturation, the less dissolves. r²SCAN puts grey tin about 0.1 eV too low beside the metal, which raises a heat that is counted from it.", "With the Sn on Zn, relaxing moves the nearest atoms: 8 Cu by 0.07 Å outwards; 6 Zr by 0.02 Å outwards. The Sn stays on the site, and as nearest neighbours has 8 Cu at 2.74 Å and 6 Zr at 3.10 Å. By the cell's stress and the host's bulk modulus, each atom of Sn would swell the crystal by 6.9 Å³, or 47% of a mean atom's volume. For the fixed cell's strain, 0.01 eV has been taken off its energy there. This state has no moments, and no run started with one on the solute.", "On Cu the Sn would change the volume by +12.2 Å³, and has 4 Zn at 2.75 Å, 4 Zr at 2.84 Å and 6 Cu at 3.07 Å. On Zr it would change the volume by +3.1 Å³, and has 8 Cu at 2.66 Å and 6 Zn at 3.09 Å.", "No site between the atoms was calculated. Each cell was relaxed again after the Sn had been pushed 0.3 Å off its place, so that no symmetry could hold it. That gained no more than 0.02 eV. A lower form may still have been missed. Zero-point motion and the entropy of vibrations are left out."]}, "run_times": {"this_property": ["Choice of a supercell: 3 s on 16 vCPUs (AMD EPYC).", "r²SCAN single point, 3 runs (4 atoms, 3,456 k-points): 8 to 9 s each on 4 vCPUs (AMD EPYC), summing to 25 s.", "r²SCAN single point, 6 runs (64 atoms): from 24 s (3×3×3 k-mesh, spin-polarised) to 1.9 min (6×6×6 k-mesh) on 16 vCPUs (AMD EPYC), summing to 6.4 min.", "r²SCAN relaxation in a fixed cell, 9 runs (64 atoms, 3×3×3 k-mesh): from 20 s (4 steps) to 2.6 min (5 steps) on 16 vCPUs (AMD EPYC), summing to 9.8 min.", "Together these used 4.4 vCPU-hours.", "Its runs, timed or not, include those on the perfect crystal, but not any shared ones behind its elements' energies and its competing phases."]}}